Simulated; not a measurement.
{"formula": "Na3CeSn2Se6", "space_group": "C2/m", "property": "relaxed structure and formation energy", "method": {"name": "r²SCAN+rVV10", "program": "dft", "known_error": "On compounds with a large volume per atom in our tests, it missed measured formation enthalpies by 0.06 eV per atom and volumes by 1.7% on average. Its competing phases and elements may have used any of our builds. Put on one zero, their energies agreed within 0.13 meV per atom in nine of ten, but about one magnetic run in fifty ended in another state."}, "notes": ["A learned potential took the relaxation's first steps, and DFT finished it. No distortion of lower symmetry was looked for, except any that an order of spins or orbitals brings, so the crystal may be unstable against one.", "The values with spin–orbit coupling rest on a further run, with no atom moved and the spins started along c. All the others leave it out.", "The hull is built from a list of measured and predicted phases of these elements, in the same method. Most of those were relaxed by a learned potential and then loosely by DFT, which in a few left the potential's cell as it was.", "The states at the Fermi level are averaged over about 0.1 eV.", "A label such as Na1 counts that element's sites, in the structure's order.", "The formation energy is relative to bcc Na, fcc Ce, grey Sn and trigonal Se.", "Our list of phases has no other structure of this formula, so none was compared.", "r²SCAN leaves the 4f electron of trivalent Ce at the Fermi level, which can make an insulator a metal. A partly filled 4f shell has several states in r²SCAN, and a calculation can end in one that is up to 0.1 eV per atom above the lowest.", "The moment on Ce is the spin alone, without the orbital moment, which opposes the spin and is usually larger."], "caution": "Some of these results are doubtful; see the notes after them.", "structure": {"cell": {"a": 7.222, "b": 12.494, "c": 7.251, "beta": 109.33}, "sites": [["Na", "2a", 0, 0, 0], ["Na", "4g", 0, 0.3288, 0], ["Ce", "2d", 0, 0.5, 0.5], ["Sn", "4h", 0, 0.1658, 0.5], ["Se", "4i", 0.248, 0, 0.7354], ["Se", "8j", 0.2431, 0.3346, 0.7338]], "relaxed_in": "r²SCAN+rVV10", "before_relaxation": {"source": "a calculated one from the Alexandria database", "space_group": "C2/m", "cell": {"a": 7.323, "b": 12.679, "c": 7.363, "beta": 109.37}, "sites": [["Na", "2a", 0, 0, 0], ["Na", "4g", 0, 0.328, 0], ["Ce", "2d", 0, 0.5, 0.5], ["Sn", "4h", 0, 0.1658, 0.5], ["Se", "4i", 0.251, 0, 0.7316], ["Se", "8j", 0.2402, 0.3368, 0.7312]]}}, "values": {"formation_energy_eV_per_atom": -1.163, "energy_above_hull_meV_per_atom": 41, "cohesive_energy_eV_per_atom": 3.74, "band_gap_eV": 0.0, "states_at_fermi_level_per_eV_per_atom": 0.45, "unenhanced_sommerfeld_coefficient_mJ_per_K2_per_mol_of_atoms": 1.05, "density_g_per_cm3": 4.95, "volume_Å3_per_atom": 25.72, "magnetic_order": "antiferromagnetic", "kind_of_order_is_decided_in_this_method": true, "net_moment_μB_per_formula_unit": 0.0, "formation_energy_with_spin_orbit_eV_per_atom": -1.161, "band_gap_with_spin_orbit_eV": 0.0, "states_at_fermi_level_with_spin_orbit_per_eV_per_atom": 0.48, "dimensions_of_bonding": 3, "is_polar": false, "nearest_neighbours_Å": {"Ce–Se": 2.87, "Sn–Se": 2.9, "Na–Se": 2.99}, "neighbours": {"Na1": "6 Se (4 at 3.01 and 2 at 3.03 Å) [NaSe₆ octahedron, angles 87 to 93°]", "Na2": "6 Se (2 at 2.99, 2 at 3.01 and 2 at 3.04 Å) [NaSe₆ octahedron, angles 86 to 94°]", "Ce": "6 Se (4 at 2.87 and 2 at 2.88 Å) [CeSe₆ octahedron]", "Sn": "6 Se at 2.90 Å [SnSe₆ octahedron]", "Se1": "1 Ce at 2.88 Å, 2 Sn at 2.90 Å and 3 Na (1 at 3.03 and 2 at 3.04 Å)", "Se2": "1 Ce at 2.87 Å, 2 Sn at 2.90 Å and 3 Na (1 at 2.99 and 2 at 3.01 Å)"}, "lowest_mixture_of_other_formulas": [{"formula": "Na2SnSe3", "space_group": "C2/c", "share_of_atoms": 0.5, "formation_energy_eV_per_atom": -0.949, "structure_is_by_analogy": true}, {"formula": "NaCeSe2", "space_group": "R-3m", "share_of_atoms": 0.333, "formation_energy_eV_per_atom": -1.948, "structure_is_from": "the Materials Project"}, {"formula": "SnSe", "space_group": "Pnma", "share_of_atoms": 0.167, "formation_energy_eV_per_atom": -0.478, "structure_is_from": "the Materials Project"}], "energy_above_that_mixture_meV_per_atom": 41}, "notes_on_the_results": {"notes": ["Through its 6 Se, each Na shares edges with 6 Na, 2 Ce and 4 Sn, and corners with 2 Ce and 4 Sn. Through its 6 Se, Ce shares edges with 6 Na and 6 Sn, and corners with 6 Na. Through its 6 Se, Sn shares edges with 6 Na, 3 Ce and 3 Sn, and corners with 6 Na.", "Only some starts reach its moments, and DFT often gives such a metal moments that the real one lacks, so this one's may not be real."]}, "run_times": {"relaxation_and_ground_state": ["The learned potential PET-MAD, first guess at the structure, which DFT may not use (12 atoms): 13 s on 4 vCPUs (AMD EPYC).", "r²SCAN+rVV10 single point, 2 runs (12 atoms, 32 k-points, spin-polarised): 27 to 37 s each on 4 vCPUs (Intel Xeon).", "r²SCAN+rVV10 single point, 14 runs: from 9 s (12 atoms, 180 k-points, light settings) to 87 s (24 atoms, 90 k-points, spin-polarised, light settings) on 16 vCPUs, summing to 6.6 min.", "r²SCAN+rVV10 relaxation, 5 runs (spin-polarised): from 53 s (12 atoms, 5×5×5 k-mesh, 8 steps) to 2.1 min (24 atoms, 144 k-points, 5 steps) on 16 vCPUs (Intel Xeon), summing to 7.0 min.", "r²SCAN+rVV10 single point (12 atoms, 5×5×5 k-mesh, spin-polarised, light settings): 53 s on 16 vCPUs (Intel Xeon).", "r²SCAN+rVV10 single point with band energies (24 atoms, 144 k-points, bands at 131 k-points, spin-polarised): 2.5 min on 16 vCPUs (Intel Xeon).", "r²SCAN+rVV10 single point with density of states (24 atoms, 32 k-points, 256-point k-mesh for the density of states, spin-polarised): 92 s on 16 vCPUs (Intel Xeon).", "r²SCAN+rVV10+SOC single point with density of states (24 atoms, 32 k-points, 256-point k-mesh for the density of states): 3.1 min on 16 vCPUs (Intel Xeon).", "Together these used 5.9 vCPU-hours."]}}